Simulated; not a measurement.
{"formula": "Ca2GaAl", "space_group": "Cmcm", "property": "Bader charges", "method": {"name": "r²SCAN, with Bader's analysis of the density", "program": "our DFT code", "known_error": "In our tests on over 100 crystals, our DFT code's and VASP's mean charges of an element differed by 0.01 e in the median, and by about 0.3 e at most, in perchlorates, where our DFT code's match a calculation with all the electrons."}, "notes": ["A Bader charge is not an oxidation state: in a salt it's usually smaller, and in an alloy it also counts how the atoms share the space.", "Our own script averages the atoms' charges, and gives any maximum of the density on a bond between two like atoms of a non-metal or metalloid to those atoms.", "Electrons between the atoms, as in an electride, count as an atom's unless the density has a maximum there."], "values": {"mean_charges_e": {"Ca": 1.26, "Ga": -1.94, "Al": -0.58}, "mean_basin_volumes_Å3": {"Ca": 15.9, "Ga": 37.5, "Al": 28.9}}, "structure": {"cell": {"a": 9.277, "b": 7.647, "c": 5.544}, "sites": [["Ca", "8g", 0.1806, 0.3502, 0.25], ["Ga", "4c", 0, 0.6994, 0.25], ["Al", "4a", 0, 0, 0]], "relaxed_in": "r²SCAN", "starting_structure": "a calculated one from the Alexandria database"}, "ground_state": {"method": "r²SCAN", "program": "our DFT code", "energy_above_hull_meV_per_atom": 19, "magnetic_order": "none"}, "run_times": {"this_property": ["Our DFT code, r²SCAN single point with Bader charges (8 atoms, 448 k-points): 19 s on 4 vCPUs (AMD EPYC)."]}}